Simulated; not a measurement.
{"formula": "Ta4Mn5Al", "space_group": "P4/mmm", "property": "plasma frequency and Fermi velocity", "method": {"name": "r²SCAN", "program": "The DFT code and BoltzTraP2 26.3.1", "known_error": "In our tests on 28 metals, its plasma frequencies missed the measured ones by 13% in the median and were mostly too high, most of all in the magnets Fe and FeSn, at 1.7 and 2.6 times the measured."}, "notes": ["BoltzTraP2 interpolated the bands from 144 irreducible k-points. The sums over the Fermi surface are at 300 K, without spin–orbit coupling. The plasma frequency is Drude's, unscreened. All electrons are taken to have one mean free path λ, which isn't calculated. Correlations that make electrons heavier are left out.", "These are the figures of the magnetic order that is given, and can change much with that order.", "The remaining notes are on the crystal's structure and ground state.", "r²SCAN can give a metal moments that are too large, or that the real one lacks, and can choose the wrong order.", "r²SCAN's large moments on Mn made several metals' volumes over 5% too large in our tests."], "values": {"plasma_frequency_eV": 3.22, "rms_fermi_velocity_1e5_m_per_s": 4.6, "resistivity_times_mean_free_path_1e-16_ohm_m2": 23.6, "lowest_plasma_frequency_eV": 1.37, "highest_plasma_frequency_eV": 3.82, "resistivity_times_mean_free_path_along_best_axis_1e-16_ohm_m2": 17.0, "resistivity_times_mean_free_path_along_worst_axis_1e-16_ohm_m2": 108, "spin_polarisation_of_current_percent": 5}, "structure": {"cell": {"a": 3.054, "c": 15.536}, "sites": [["Ta", "2g", 0, 0, 0.0975], ["Ta", "2g", 0, 0, 0.2932], ["Mn", "1c", 0.5, 0.5, 0], ["Mn", "2h", 0.5, 0.5, 0.1969], ["Mn", "2h", 0.5, 0.5, 0.4007], ["Al", "1b", 0, 0, 0.5]], "relaxed_in": "r²SCAN", "starting_structure": "a calculated one from the Alexandria database"}, "ground_state": {"method": "r²SCAN", "program": "dft", "energy_above_hull_meV_per_atom": 54, "magnetic_order": "ferromagnetic"}, "notes_on_the_results": {"notes": ["The plasma frequency is 3.82 eV in the ab plane and 1.37 along c, with a root mean square of 3.22.", "The resistivity times λ is 17.0 × 10⁻¹⁶ Ω m² in the ab plane and 108 along c, with a harmonic mean of 23.6.", "The mean plasma frequency is 2.33 eV for the majority spin and 2.22 eV for the minority spin, which add in squares. In these sums the two spins have 0.15 and 0.12 states per eV and atom, with root-mean-square velocities of 4.52 and 4.68 × 10⁵ m/s. With one relaxation time, the current's spin polarisation is 5%, in favour of the majority spin."]}, "run_times": {"this_property": ["r²SCAN single point with band energies, 3 runs (10 atoms, 576 k-points, spin-polarised): from 15 s (bands at 63 k-points) to 32 s (bands at 320 k-points) on 16 vCPUs (AMD EPYC), summing to 64 s.", "BoltzTraP2, band interpolation and Boltzmann transport, 2 runs (10 atoms, 13 bands): 6 s (63 irreducible k-points) and 7 s (144 irreducible k-points) on 4 vCPUs (Intel Xeon).", "Together these used 18 vCPU-minutes."]}}